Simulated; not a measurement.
{"formula": "Ba2CaCr2F14", "space_group": "P2/c", "property": "refractive index and optical absorption", "method": {"name": "r²SCAN+U by independent particles, moved to HSE06's gap, without excitons, local fields, phonons or spin–orbit coupling", "program": "dft", "known_error": "We have no test on magnets, and in our tests on 54 other crystals with direct gaps over 1.2 eV, it missed the refractive index measured below the gap by 3% on average."}, "notes": ["The onsets share the error of HSE06's gap. In our tests on 44 magnetic insulators of 3d metals, HSE06 missed the measured gap, mostly an edge of absorption, by 0.7 eV on average, and was usually too wide.", "Coordinates of k are in the reciprocal axes of the conventional cell.", "The remaining notes are on the crystal's structure and ground state.", "In our tests on five chlorides and bromides, the gap in r²SCAN with a U was up to 1.5 eV too narrow. We have tested no fluoride, whose gap may be several eV too narrow.", "r²SCAN+U can choose the wrong magnetic order, or give one to a crystal that really has none."], "caution": "Some of these results are doubtful; see the notes after them.", "values": {"refractive_index_at_long_wavelengths": 1.57, "electronic_permittivity": 2.47, "refractive_index_at_589_nm": 1.6, "refractive_index_at_589_nm_by_polarisation": {"at 29° from a": 1.56, "at 45° from c": 1.61, "along b": 1.62}, "birefringence_at_long_wavelengths": 0.056, "birefringence_at_589_nm": 0.066, "abbe_number": 25, "onset_of_direct_absorption_at_1_per_μm_eV": 2.98, "onset_above_band_gap_eV": 0.04, "onset_of_direct_absorption_at_10_per_μm_eV": 5.33, "direct_absorption_at_589_nm_per_μm": 0, "efficiency_of_an_ideal_solar_cell_0.5_μm_thick_by_direct_absorption_percent": 3.5}, "structure": {"cell": {"a": 5.642, "b": 5.12, "c": 20.514, "beta": 105.79}, "sites": [["Ba", "4g", 0.1865, 0.2366, 0.4282], ["Ca", "2e", 0, 0.7684, 0.25], ["Cr", "4g", 0.3557, 0.1959, 0.616], ["F", "4g", 0.0677, 0.3052, 0.555], ["F", "4g", 0.1661, 0.0484, 0.6685], ["F", "4g", 0.1049, 0.4667, 0.3234], ["F", "4g", 0.3842, 0.4866, 0.6606], ["F", "4g", 0.3061, 0.1042, 0.0629], ["F", "4g", 0.3644, 0.0518, 0.8315], ["F", "4g", 0.5307, 0.3171, 0.556]], "relaxed_in": "r²SCAN+U (U = 1 eV on Cr)", "starting_structure": "a calculated one from the Materials Project"}, "ground_state": {"method": "r²SCAN+U", "program": "dft", "energy_above_hull_meV_per_atom": 83, "magnetic_order": "ferromagnetic", "kind_of_order_is_decided_in_this_method": false}, "notes_on_the_results": {"notes": ["Every transition is moved up by 1.78 eV, which makes the least direct gap 2.98 eV, as in HSE06. The band gap in HSE06 is 2.94 eV, and without phonons nothing is absorbed between the two.", "The transition across r²SCAN+U's least direct gap, at the zone-boundary point k = (0, 0.5, 0), is forbidden or nearly so: its Kane energy 2|p|²/m is under 0.01 eV. No transition at that point up to 3.0 eV higher has a mean Kane energy of 1 eV.", "The polarisations' onsets lie close together: their spread, from where one reaches 1 per μm to where all do, is 0.02 eV.", "Up to 10 eV, the mean ε₂, smoothed by 0.1 eV, has 5 peaks, of which the lowest in energy and the most prominent are 0.34 at 3.5 eV, 1.2 at 5.5 eV, 2.1 at 8.0 eV and 2.5 at 9.2 eV.", "Sunlight (AM1.5G) offers 2.2 mA/cm² above the band gap of 2.94 eV, of which a film 500 nm thick on a mirror, with no reflection at its front, absorbs 1.5. With only the radiative loss of a perfect absorber with that gap, a film's efficiency would be 3.5%. That is as uncertain as the absorption near the edge.", "The shift exceeds the gap that it corrects, so the strength of the absorption near the edge is uncertain. Where that absorption is strong, the index is uncertain too, even at long wavelengths. In a magnet one shift for all transitions is crude, and those within an ion's own shell, which colour many such crystals, are missing.", "The remaining notes are on the crystal's structure and ground state.", "The crystal's relaxation moved far from the starting structure.", "The magnetic order is undecided, since the lowest states are too close to rank with confidence."]}, "run_times": {"this_property": ["HSE06 single point with band energies (38 atoms, 18 k-points, bands at 7 k-points, spin-polarised): 2.0 min on 32 vCPUs (Intel Xeon).", "r²SCAN+U single point with independent-particle optics (38 atoms, 64 k-points, 16-point k-mesh for the optics, 329 bands, k·p interpolation between the k-points, spin-polarised): 89 s on 16 vCPUs (AMD EPYC).", "r²SCAN+U single point with independent-particle optics (38 atoms, 64 k-points, 1 k-point for the optics, 100 empty bands, spin-polarised): 2.8 min on 16 vCPUs (Intel Xeon).", "Together these used 2.2 vCPU-hours."]}}